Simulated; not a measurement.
{"formula": "Zr3Cu8", "space_group": "Pnma", "property": "relaxed structure and formation energy", "method": {"name": "r²SCAN", "program": "dft", "known_error": "On alloys and other crystals with few anions or none in our tests, it missed measured formation enthalpies by 0.05 eV per atom and volumes by 1.5% on average. Its competing phases and elements may have used any of our builds. Put on one zero, their energies agreed within 0.13 meV per atom in nine of ten, but about one magnetic run in fifty ended in another state."}, "notes": ["A learned potential took the relaxation's first steps, and DFT finished it. No distortion of lower symmetry was looked for, except any that an order of spins or orbitals brings, so the crystal may be unstable against one.", "The hull is built from a list of measured and predicted phases of these elements, in the same method. Most of those were relaxed by a learned potential and then loosely by DFT, which in a few left the potential's cell as it was.", "In our tests the cohesive energies of 22 transition metals missed by 0.4 eV per atom on average, and a compound carries its elements' errors in proportion.", "The states at the Fermi level are averaged over about 0.1 eV.", "A label such as Zr1 counts that element's sites, in the structure's order.", "The formation energy is relative to ω-Zr (lower in r²SCAN than its usual form) and fcc Cu.", "Our list of phases has no other structure of this formula, so none was compared."], "structure": {"cell": {"a": 7.824, "b": 8.134, "c": 9.917}, "sites": [["Zr", "4c", 0.0385, 0.25, 0.0477], ["Zr", "8d", 0.0621, 0.5521, 0.6411], ["Cu", "4c", 0.1312, 0.25, 0.7658], ["Cu", "4c", 0.1766, 0.25, 0.5174], ["Cu", "4c", 0.2173, 0.25, 0.2757], ["Cu", "4c", 0.3839, 0.25, 0.8998], ["Cu", "8d", 0.1216, 0.5812, 0.1603], ["Cu", "8d", 0.1994, 0.4998, 0.9071]], "relaxed_in": "r²SCAN", "before_relaxation": {"source": "a calculated one from the Materials Project", "space_group": "Pnma", "cell": {"a": 7.95, "b": 8.229, "c": 10.084}, "sites": [["Zr", "4c", 0.039, 0.25, 0.0462], ["Zr", "8d", 0.0628, 0.5533, 0.6397], ["Cu", "4c", 0.1307, 0.25, 0.7651], ["Cu", "4c", 0.1771, 0.25, 0.5169], ["Cu", "4c", 0.2151, 0.25, 0.2739], ["Cu", "4c", 0.3834, 0.25, 0.9022], ["Cu", "8d", 0.1209, 0.5768, 0.16], ["Cu", "8d", 0.199, 0.5009, 0.9061]]}}, "values": {"formation_energy_eV_per_atom": -0.181, "energy_above_hull_meV_per_atom": 0, "cohesive_energy_eV_per_atom": 4.57, "band_gap_eV": 0.0, "states_at_fermi_level_per_eV_per_atom": 0.59, "unenhanced_sommerfeld_coefficient_mJ_per_K2_per_mol_of_atoms": 1.39, "density_g_per_cm3": 8.23, "volume_Å3_per_atom": 14.34, "magnetic_order": "none", "dimensions_of_bonding": 3, "is_polar": false, "nearest_neighbours_Å": {"Cu–Cu": 2.38, "Zr–Cu": 2.66}, "neighbours": {"Zr1": "13 Cu at 2.66 to 3.07 Å and 4 Zr (2 at 3.57 and 2 at 3.64 Å)", "Zr2": "12 Cu at 2.67 to 3.01 Å and 4 Zr at 3.08 to 3.64 Å", "Cu1": "9 Cu at 2.38 to 2.59 Å and 3 Zr (2 at 2.80 and 1 at 2.89 Å) [icosahedron]", "Cu2": "7 Cu at 2.42 to 2.53 Å and 5 Zr (2 at 2.89, 1 at 2.90 and 2 at 2.92 Å) [icosahedron]", "Cu3": "5 Cu (1 at 2.42, 2 at 2.50 and 2 at 3.02 Å) and 6 Zr at 2.66 to 3.06 Å", "Cu4": "7 Cu at 2.38 to 2.74 Å and 5 Zr (2 at 2.85, 2 at 2.91 and 1 at 3.07 Å) [icosahedron]", "Cu5": "9 Cu at 2.52 to 3.02 Å and 4 Zr at 2.67 to 2.99 Å", "Cu6": "7 Cu at 2.49 to 2.90 Å and 5 Zr at 2.77 to 3.01 Å"}, "lowest_mixture_of_other_formulas": [{"formula": "Zr14Cu51", "space_group": "P-6", "share_of_atoms": 0.708, "formation_energy_eV_per_atom": -0.176, "structure_is_from": "the Materials Project"}, {"formula": "Zr7Cu10", "space_group": "Cmce", "share_of_atoms": 0.292, "formation_energy_eV_per_atom": -0.183, "structure_is_from": "the Materials Project"}], "energy_above_that_mixture_meV_per_atom": -3}, "notes_on_the_results": {"notes": ["The relaxed crystal is itself among the listed phases, one from the Materials Project, and the Materials Project or the COD lists a sample in its space group.", "No lower state came from starting with parallel or opposed spins. The first, coarse run had moments, which died in the relaxation."]}, "run_times": {"relaxation_and_ground_state": ["The learned potential PET-MAD, first guess at the structure, which DFT may not use (44 atoms): 10 s on 4 vCPUs (Intel Xeon).", "r²SCAN single point, 13 runs: from 17 s (44 atoms, 72 k-points, light settings) to 1.9 min (88 atoms, 32 k-points, spin-polarised, light settings) on 16 vCPUs (AMD EPYC), summing to 12 min.", "r²SCAN relaxation, 2 runs (44 atoms, 72 k-points, spin-polarised, 4 steps): 2.9 to 3.4 min each on 16 vCPUs (AMD EPYC).", "r²SCAN single point with band energies (44 atoms, 72 k-points, bands at 102 k-points): 95 s on 16 vCPUs (AMD EPYC).", "Together these used 5.4 vCPU-hours."]}}